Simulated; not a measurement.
{"formula": "K2TlAsBr6", "space_group": "R3", "property": "effective masses", "method": {"name": "r²SCAN+rVV10 without spin–orbit coupling or phonons, as the bare bands' conductivity masses, averaged over each edge's carriers at 300 K", "program": "The DFT code and BoltzTraP2 26.3.1", "known_error": "Without spin–orbit coupling, masses in compounds of Tl, Pb, Bi, Po or At can be far off, and in our tests on two lead chalcogenides were about four times the measured ones or more."}, "notes": ["A carrier's mass is the harmonic mean over directions.", "The distance to the next band is the least at one k-point, among the states within 0.1 eV of the edge.", "Spin–orbit coupling on its heavy atoms can change the masses markedly.", "The remaining notes are on the crystal's structure and ground state.", "Without spin–orbit coupling, the gap in r²SCAN+rVV10 of a halide of Tl or Pb is typically about 10% too narrow.", "With spin–orbit coupling a gap in r²SCAN+rVV10 is usually too narrow, so it needn't be nearer the real one than the gap without."], "structure": {"cell": {"a": 7.926, "c": 19.269}, "sites": [["K", "3a", 0, 0, 0], ["K", "3a", 0, 0, 0.4879], ["Tl", "3a", 0, 0, 0.2133], ["As", "3a", 0, 0, 0.707], ["Br", "9b", 0.0311, 0.419, 0.4504], ["Br", "9b", 0.0856, 0.7068, 0.292]], "relaxed_in": "r²SCAN+rVV10", "starting_structure": "a calculated one from the Alexandria database"}, "values": {"electron_mass_mₑ": 0.65, "electron_density_of_states_mass_mₑ": 1.4, "effective_density_of_conduction_states_at_300_K_per_cm3": 4.3e+19, "conduction_bottom_at": "Γ", "distance_to_the_next_conduction_band_eV": 0.0, "hole_mass_mₑ": 0.3, "hole_masses_by_direction_mₑ": {"in the ab plane": 0.28, "along c": 0.34}, "hole_density_of_states_mass_mₑ": 0.28, "effective_density_of_valence_states_at_300_K_per_cm3": 3.8e+18, "valence_top_at": "Γ", "distance_to_the_next_valence_band_eV": 1.4}, "ground_state": {"method": "r²SCAN+rVV10", "program": "dft", "energy_above_hull_meV_per_atom": 46, "magnetic_order": "none"}, "notes_on_the_results": {"notes": ["Two bands meet at the conduction bottom, to within 5 meV."]}, "run_times": {"this_property": ["r²SCAN+rVV10 single point with band energies, 2 runs (10 atoms, 3×3×3 k-mesh): 10 s (bands at 1 k-point) and 26 s (bands at 30 k-points) on 4 vCPUs (Intel Xeon).", "r²SCAN+rVV10 single point with band energies, 5 runs (10 atoms, 3×3×3 k-mesh): from 15 s (bands at 264 k-points) to 33 s (bands at 320 k-points) on 16 vCPUs (Intel Xeon), summing to 2.2 min.", "BoltzTraP2, band interpolation and Boltzmann transport (10 atoms, 4 bands, 742 irreducible k-points): 32 s on 4 vCPUs (AMD EPYC).", "Together these used 39 vCPU-minutes."]}}